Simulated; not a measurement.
{"formula": "Ca4PtO6", "space_group": "R-3c", "property": "Bader charges", "method": {"name": "r²SCAN, with Bader's analysis of the density", "program": "our DFT code", "known_error": "In our tests on over 100 crystals, our DFT code's and VASP's mean charges of an element differed by 0.01 e in the median, and by about 0.3 e at most, in perchlorates, where our DFT code's match a calculation with all the electrons."}, "notes": ["Sites are numbered by element in the order of the structure's list, and are given only where an element's atoms differ by 0.05 e or more.", "A Bader charge is not an oxidation state: in a salt it's usually smaller, and in an alloy it also counts how the atoms share the space.", "Our own script averages the atoms' charges, and gives any maximum of the density on a bond between two like atoms of a non-metal or metalloid to those atoms.", "The values leave out spin–orbit coupling.", "The remaining notes are on the crystal's structure and ground state.", "In our tests on compounds of Rh, Ir, Pd, Pt or Au with oxygen or a halogen, the gap in r²SCAN was typically 30 to 50% narrower than HSE06's, which may itself be too wide."], "structure": {"cell": {"a": 9.317, "c": 11.209}, "sites": [["Ca", "6a", 0, 0, 0.25], ["Ca", "18e", 0.3635, 0, 0.25], ["Pt", "6b", 0, 0, 0], ["O", "36f", 0.0334, 0.1923, 0.3951]], "relaxed_in": "r²SCAN", "starting_structure": "a measured one from the Crystallography Open Database"}, "values": {"mean_charges_e": {"Ca": 1.57, "Pt": 1.42, "O": -1.28}, "charges_of_unlike_sites_e": {"Ca1": 1.5, "Ca2": 1.59}, "mean_basin_volumes_Å3": {"Ca": 11.7, "Pt": 11.8, "O": 13.7}}, "ground_state": {"method": "r²SCAN", "program": "our DFT code", "energy_above_hull_meV_per_atom": 5, "magnetic_order": "none"}, "run_times": {"this_property": ["Our DFT code, r²SCAN single point with Bader charges (22 atoms, 128 k-points): 17 s on 4 vCPUs (AMD EPYC)."]}}